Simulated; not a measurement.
{"formula": "KYSnBr6", "space_group": "P-31c", "property": "electric field gradients and quadrupole couplings", "method": {"name": "r²SCAN+rVV10", "program": "dft", "known_error": "In our tests on 74 crystals, 83 quadrupole couplings of various elements lay typically 10% from the measured ones, and within 25% four times in five, though small ones can be far off."}, "notes": ["The gradients are for atoms at rest. Vzz is the tensor's principal value of largest size. A coupling is the size of eQVzz/h, for the isotope's tabulated quadrupole moment Q (Stone, IAEA, INDC(NDS)-0833, 2021).", "Spin–orbit coupling is left out, which can move the gradients at and beside Sn. In our tests it moved some heavy elements' by next to nothing, and Bi's in Bi₂Se₃ by over half.", "The remaining notes are on the crystal's structure and ground state.", "The gap of a halide in r²SCAN+rVV10 is typically 25 to 35% too narrow, by our tests.", "With spin–orbit coupling a gap in r²SCAN+rVV10 is usually too narrow, so it needn't be nearer the real one than the gap without."], "structure": {"cell": {"a": 7.472, "c": 13.445}, "sites": [["K", "2b", 0, 0, 0], ["Y", "2c", "1/3", "2/3", 0.25], ["Sn", "2d", "2/3", "1/3", 0.25], ["Br", "12i", 0.0174, 0.3733, 0.1296]], "relaxed_in": "r²SCAN+rVV10", "starting_structure": "a calculated one from the Alexandria database"}, "values": {"sites": {"K": {"Vzz_1e21_V_per_m2": 0.163, "asymmetry": 0.0, "isotope": "39K", "quadrupole_coupling_size_MHz": 0.238, "highest_NQR_line_MHz": 0.119}, "Y": {"Vzz_1e21_V_per_m2": 0.076, "asymmetry": 0.0}, "Sn": {"Vzz_1e21_V_per_m2": 0.88, "asymmetry": 0.0}, "Br": {"Vzz_1e21_V_per_m2": -11.7, "asymmetry": 0.52, "Vzz_axis": "at 86° to its shortest bond (to Y)", "isotope": "79Br", "quadrupole_coupling_size_MHz": 87.2, "highest_NQR_line_MHz": 45.5}}}, "ground_state": {"method": "r²SCAN+rVV10", "program": "dft", "energy_above_hull_meV_per_atom": 26, "magnetic_order": "none"}, "notes_on_the_results": {"notes": ["By Löwdin's projections, Br's p orbital along the axis of Vzz holds 1.90 electrons, and the two across it 1.78 each on average. These counts move charge from anions to cations, so they compare only between sites with like neighbours, and to about 0.03 electron. In our tests an imbalance of under 0.2 electron followed the gradient poorly."]}, "run_times": {"this_property": ["r²SCAN+rVV10 single point with electric field gradients (18 atoms, 75 k-points): 10 s on 16 vCPUs (AMD EPYC).", "r²SCAN+rVV10 single point (18 atoms, 75 k-points): 13 s on 16 vCPUs (AMD EPYC).", "Together these used 6.1 vCPU-minutes."]}}